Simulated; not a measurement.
{"formula": "ZrCo", "space_group": "Pm-3m", "property": "relaxed structure and ground state", "method": {"name": "rVV10", "program": "VASP 6.6.1", "in_general": "The crystal is relaxed with density functional theory in VASP, a plane-wave PAW code, using rVV10, a nonlocal van der Waals functional, with spin. DFT starts from a learned potential's guess (PET-MAD or PET-OMat) where that lies near the starting structure, and from the starting structure too where the guess goes far. A few collinear magnetic orders are tried wherever a moment survives, and the relaxation keeps the starting symmetry unless such an order lowers it. All this is at 0 K, for perfectly ordered crystals, without zero-point energy, spin–orbit coupling or a Hubbard U. VASP gives the energies, forces and stresses, and our own optimiser moves the atoms and the cell, with the stress corrected for the finite cutoff.", "caveats": ["This functional's exchange is a GGA's, which makes a magnetic insulator's gap far too narrow, or closes it. In our test rev-vdW-DF2 gave NiCl₂ 1.0 eV, where HSE06 gave 4.2."]}, "notes": ["This functional's exchange is a GGA's, which makes a magnetic insulator's gap far too narrow, or closes it. In our test rev-vdW-DF2 gave NiCl₂ 1.0 eV, where HSE06 gave 4.2."], "caution": "Some of these results are doubtful; see the notes after them.", "structure": {"cell": {"a": 3.211}, "sites": [["Zr", "1a", 0, 0, 0], ["Co", "1b", 0.5, 0.5, 0.5]], "relaxed_in": "rVV10", "starting_structure": "a measured one from the Crystallography Open Database", "before_relaxation": {"space_group": "Pm-3m", "cell": {"a": 3.194}, "sites": [["Zr", "1a", 0, 0, 0], ["Co", "1b", 0.5, 0.5, 0.5]]}}, "values": {"volume_Å3_per_atom": 16.56, "density_g_per_cm3": 7.53, "formation_energy_eV_per_atom": -0.327, "band_gap_eV": 0.0, "magnetic_order": "antiferromagnetic", "net_spin_moment_μB_per_formula_unit": 0.0, "largest_atomic_spin_moment_μB": 1.03}, "measured": ["Measured at an unlisted temperature: a = 3.194 Å (Vestnik Moskovskogo Universiteta, Khimiya 23, 35, 1968; COD 1524036). The relaxed volume is 1.6% larger."], "notes_on_the_results": {"notes": ["Relaxed ZrCo: space group Pm-3m, 2 atoms in the primitive cell, 16.56 Å³ per atom, 7.53 g/cm³", "Neighbours: Zr has 8 Co at 2.78 Å and 6 Zr at 3.21 Å. Co has 8 Zr at 2.78 Å and 6 Co at 3.21 Å.", "Formation energy: −0.327 eV per atom, from hcp Zr (space group P6_3/mmc) and ferromagnetic hcp Co (space group P6_3/mmc).", "Magnetism: undecided, since the lowest states are too close to rank with confidence. One has a net moment of 0.9 μB per formula unit, and the results here are for another, which is antiferromagnetic, with no net moment. Spins are opposed in 1/6 of the Co–Co pairs at 3.21 Å and in 1/3 at 4.54 Å. The spins form (100) layers 3.2 Å apart, two up and two down. The moments within atomic spheres, whose radii are about 0.4 of each atom's shortest bond and so grow with it, are Zr ±0.07 and 0.00; Co ±1.03 μB.", "This is the lowest state found from six collinear starts (one more did not converge). On the structure relaxed from parallel spins, rougher runs with fewer k-points give the states these energies in meV per Co, by the share of Co–Co pairs that are opposed: parallel, 0; this order (1/6 at 3.21 Å), +6.6; all at 3.21 Å (0.8 μB on Co), +22; 1/3 at 3.21 Å, +28. With each relaxed and with the full k-points, this state lies 47 meV per Co below the state without moments. The list leaves out further states, from +32 up.", "This order strains the crystal by up to 1.7%, which is averaged out in the structure above.", "The final run of parallel spins lost their moments, which were too firm in the other runs for the k-points to explain that. So it probably went astray, unless those moments are under 0.5 μB, as weak ones can come and go. The difference from it isn't a coupling of the spins, and isn't counted as one.", "Band gap (rVV10): none, so it is a metal. The density of states at the Fermi level, averaged over about 0.1 eV, is 0.61 per eV per atom."], "on_the_method": {"caveats": ["The final run of parallel spins lost their moments, which were too firm in the other runs for the k-points to explain that. So it probably went astray, unless those moments are under 0.5 μB, as weak ones can come and go."]}}, "run_times": {"this_calculation": ["The learned potential PET-OMat, first guess at the structure, which DFT may not use (2 atoms): 5 s on 4 vCPUs (AMD EPYC).", "VASP, rVV10 single point, 21 runs: from 12 s (2 atoms, 128 k-points, spin-polarised, light settings) to 6.5 min (8 atoms, 864 k-points, spin-polarised) on 16 vCPUs, summing to 32 min.", "The learned potential PET-OMat, finite-difference Hessian to precondition DFT's relaxation, 16 runs: from 4 s to 9 s (both of those: 2 atoms) on 4 vCPUs, summing to 78 s.", "VASP, rVV10 relaxation, 16 runs: from 79 s (2 atoms, 3,456 k-points, 3 steps) to 35 min (4 atoms, 1,728 k-points, spin-polarised, 4 steps) on 16 vCPUs, summing to 2.3 h.", "VASP, rVV10 relaxation, unconverged, 2 runs (spin-polarised, 26 steps): 4.1 min (2 atoms, 1,372 k-points) and 17 min (4 atoms, 12×12×12 k-mesh) on 16 vCPUs.", "VASP, rVV10 single point with band energies (8 atoms, 864 k-points, bands at 111 k-points, spin-polarised): 14 min on 16 vCPUs (AMD EPYC).", "Together these used 55 vCPU-hours."]}}